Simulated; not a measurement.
{"formula": "ScVFe4", "space_group": "F-43m", "property": "electric field gradients and quadrupole couplings", "method": {"name": "r²SCAN", "program": "dft", "known_error": "In our tests on 74 crystals, none a known magnet or with a U, 83 quadrupole couplings lay typically 10% from the measured ones, but small ones can be far off, and in four salts with nearly degenerate d orbitals Fe's Mössbauer splittings were mostly 1.6 to 3 times too large."}, "notes": ["The gradients are for atoms at rest. Vzz is the tensor's principal value of largest size.", "The gradients are those of the magnetic state, whose order, uneven filling of the orbitals or slight distortion can give a site a gradient or an asymmetry that the structure's symmetry forbids. Where it makes a site's atoms differ, the largest is given.", "The remaining notes are on the crystal's structure and ground state.", "r²SCAN puts the magnetic metals Cr, Fe and Co too low in energy beside many of their compounds, so one that has been made can seem unstable, most of all where that element is among its competing phases.", "r²SCAN can give a metal moments that are too large, or that the real one lacks, and can choose the wrong order."], "structure": {"cell": {"a": 6.915}, "sites": [["Sc", "4a", 0, 0, 0], ["V", "4c", 0.25, 0.25, 0.25], ["Fe", "16e", 0.6248, 0.6248, 0.6248]], "relaxed_in": "r²SCAN", "starting_structure": "a calculated one from the Alexandria database"}, "values": {"sites": {"Sc": {"Vzz_1e21_V_per_m2": 0.0}, "V": {"Vzz_1e21_V_per_m2": 0.0}, "Fe": {"Vzz_1e21_V_per_m2": -7.96, "asymmetry": 0.0, "Vzz_axis": "along ⟨111⟩"}}}, "ground_state": {"method": "r²SCAN", "program": "dft", "energy_above_hull_meV_per_atom": 51, "magnetic_order": "ferrimagnetic"}, "notes_on_the_results": {"notes": ["Among the atoms of Fe, Vzz lies along 4 different directions.", "By Löwdin's projections, Fe's d orbitals hold 6.79 electrons, and dxy + dx²−y² − (dxz + dyz)/2 − dz² is −0.12, with z along the axis of Vzz. These counts move charge from anions to cations, so they compare only between sites with like neighbours, and to about 0.03 electron. A positive imbalance makes Vzz more positive, but uneven p orbitals, which aren't counted, often outweigh it."]}, "run_times": {"this_property": ["r²SCAN single point with electric field gradients (6 atoms, 17×17×17 k-mesh, spin-polarised): 29 s on 16 vCPUs (AMD EPYC).", "r²SCAN single point with electric field gradients (6 atoms, 13×13×13 k-mesh, spin-polarised): 61 s on 4 vCPUs (AMD EPYC).", "r²SCAN single point (6 atoms, 10×10×10 k-mesh, spin-polarised): 42 s on 4 vCPUs (AMD EPYC).", "Together these used 15 vCPU-minutes."]}}